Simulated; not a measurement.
{"formula": "CsTlF3", "space_group": "Fm-3m", "property": "elastic stiffness", "method": {"name": "r²SCAN, from the stresses under strains of about 1% with the atoms relaxed, at 0 K", "program": "dft", "known_error": "In our tests of r²SCAN on semiconductors and insulators without moments, the bulk modulus was typically 6% from the measured one (167 crystals), and the shear modulus 4%, mostly too high (57)."}, "notes": ["The constants are the independent ones, in Voigt's notation.", "The first three moduli are a polycrystal's, as Hill's means of Reuss's and Voigt's bounds, and they give the sound speeds and the Debye temperature. The hydrostatic bulk modulus is a single crystal's, in the limit of zero pressure. The minimum conductivity is Cahill's estimate of what vibrations alone would carry in the same solid fully disordered, at high temperature, and isn't the crystal's.", "An elastically stable crystal can still have unstable vibrations.", "The values leave out spin–orbit coupling.", "The remaining notes are on the crystal's structure and ground state.", "The gap of a halide in r²SCAN is typically 25 to 35% too narrow, by our tests."], "caution": "Some of these results are doubtful; see the notes after them.", "values": {"bulk_modulus_GPa": 36.2, "shear_modulus_GPa": 12.1, "young_modulus_GPa": 32.7, "poisson_ratio": 0.35, "elastically_stable": true, "elastic_constants_GPa": {"C11": 71.1, "C12": 18.7, "C44": 6.8}, "density_g_per_cm3": 5.97, "hydrostatic_bulk_modulus_GPa": 36.2, "bulk_modulus_bounds_GPa": [36.2, 36.2], "shear_modulus_bounds_GPa": [9.7, 14.6], "universal_anisotropy_index": 2.5, "bulk_over_shear_modulus": 2.99, "young_moduli_along_x_y_z_GPa": [63.3, 63.3, 63.3], "linear_compressibilities_along_x_y_z_per_TPa": [9.22, 9.22, 9.22], "longitudinal_sound_speed_km_per_s": 2.96, "transverse_sound_speed_km_per_s": 1.42, "mean_sound_speed_km_per_s": 1.6, "debye_temperature_K": 170, "minimum_lattice_thermal_conductivity_W_per_m_K": 0.41}, "structure": {"cell": {"a": 9.574}, "sites": [["Cs", "8c", 0.25, 0.25, 0.25], ["Tl", "4a", 0, 0, 0], ["Tl", "4b", 0.5, 0.5, 0.5], ["F", "24e", 0.2269, 0, 0]], "relaxed_in": "r²SCAN", "starting_structure": "a calculated one from the Materials Project"}, "ground_state": {"method": "r²SCAN", "program": "dft", "energy_above_hull_meV_per_atom": 0, "magnetic_order": "none"}, "notes_on_the_results": {"notes": ["The crystal is so anisotropic that its polycrystal's shear modulus, and what follows from that, is only a rough guide."]}, "run_times": {"this_property": ["r²SCAN relaxation in a fixed cell for the elastic constants, 2 runs (10 atoms, 5×5×5 k-mesh, 4 steps): 11 to 13 s each on 16 vCPUs (AMD EPYC).", "r²SCAN relaxation in a fixed cell for the elastic constants (10 atoms, 5×5×5 k-mesh, 1 step): 7 s on 4 vCPUs (AMD EPYC).", "Together these used 6.9 vCPU-minutes."]}}